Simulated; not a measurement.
{"formula": "K3MnO4", "space_group": "I-42m", "property": "band gap", "method": {"name": "HSE06, without phonons or spin–orbit coupling", "program": "dft", "known_error": "In our tests on 44 magnetic insulators of 3d metals, HSE06 missed the measured gap, mostly an edge of absorption, by 0.7 eV on average, and was usually too wide."}, "notes": ["Whether the gap is direct is judged in the zone of the magnetic cell, which is twice as large as the crystal's primitive cell and folds its bands.", "Excitations within a partly filled d shell can absorb light far below this gap.", "The remaining notes are on the crystal's structure and ground state.", "A real form can lie above another if it is made at high pressure or temperature. DFT can also misrank two forms, as r²SCAN puts rutile above anatase, and hcp Co above bcc.", "r²SCAN+U can choose the wrong magnetic order, or give one to a crystal that really has none."], "caution": "The crystal's structure or ground state is in some doubt; see the notes after the results.", "values": {"band_gap_eV": 3.8, "gap_type": "indirect", "least_direct_gap_eV": 3.91, "sizes_of_the_largest_moments_within_atomic_spheres_μB": {"Mn": 1.59}}, "structure": {"cell": {"a": 6.497, "c": 6.925}, "sites": [["K", "2a", 0, 0, 0], ["K", "4d", 0, 0.5, 0.25], ["Mn", "2b", 0, 0, 0.5], ["O", "8i", 0.1516, 0.1516, 0.3599]], "relaxed_in": "r²SCAN+U (U = 1.7 eV on Mn)", "starting_structure": "a calculated one from the Materials Project"}, "ground_state": {"method": "r²SCAN+U", "program": "dft", "energy_above_hull_meV_per_atom": 67, "band_gap_eV": 2.36, "magnetic_order": "antiferromagnetic"}, "notes_on_the_results": {"notes": ["The remaining notes are on the crystal's structure and ground state.", "The crystal lies 67 meV per atom above another structure of this formula, one built by analogy with a form of K₃CrO₄, in space group Pnma."]}, "run_times": {"this_property": ["HSE06 single point with band energies (16 atoms, 32 k-points, bands at 2 k-points, spin-polarised): 49 s on 16 vCPUs (AMD EPYC)."]}}